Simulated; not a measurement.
{"formula": "Mg5Al7O16", "space_group": "P2/m", "property": "phonon spectrum", "method": {"name": "harmonic phonons by finite displacements in r²SCAN", "program": "The DFT code for the forces and phonopy 4.13 for the interpolation, with our own scripts for the force constants and sums", "known_error": "In our tests on crystals that r²SCAN makes magnetic metals, the highest optical frequency at Γ, without any longitudinal shift, was typically 4% from the measured one and at worst 19% (12 crystals), but it gave a stable ferromagnet (hcp Co) a large imaginary mode in two programs."}, "notes": ["The force constants are from frozen waves at 8 distinct wavevectors, on a superlattice that is at least 11 Å across.", "The k-mesh stands for a supercell 40 Å across, and not the 48 or more that we aim at in a metal, to keep within our limits on one calculation's memory and time.", "The electrons are smeared by 0.15 eV, which weakens any anomaly that comes from the Fermi surface.", "The sums over the modes are given whether or not the crystal survives to each temperature, and leave out anharmonicity, thermal expansion, the electrons' part and the spins' part.", "The k-points can move a metal's low modes far: in our tests a denser mesh raised one by half in one metal, and made a large imaginary one real in another.", "The spectrum is that of this magnetic state, and weak moments that the real metal lacks could hide an instability.", "An instability that the Fermi surface causes between the calculated wavevectors could be missed, as could a weak one to a uniform strain.", "The Debye temperature is that of a Debye spectrum with the same mean frequency, and can lie far from the usual one, which rests on the sound waves.", "The dispersion's lines are in the reciprocal axes of the conventional cell, and run from Γ up to the wave that doubles the primitive cell. A point with * is interpolated, which is least sure for the lowest branches, and can make a real mode imaginary.", "Wavevectors q are in the reciprocal axes of the conventional cell.", "The remaining notes are on the crystal's structure and ground state.", "Without a U, r²SCAN can turn an insulating oxide or halide with moments into a metal.", "r²SCAN can give a metal moments that are too large, or that the real one lacks, and can choose the wrong order."], "caution": "Some of these results are doubtful; see the notes after them.", "structure": {"cell": {"a": 5.748, "b": 5.74, "c": 8.161, "beta": 90.94}, "sites": [["Mg", "1a", 0, 0, 0], ["Mg", "2m", 0.2464, 0, 0.3772], ["Mg", "2n", 0.2482, 0.5, 0.1261], ["Al", "1d", 0.5, 0, 0], ["Al", "1f", 0, 0.5, 0.5], ["Al", "1h", 0.5, 0.5, 0.5], ["Al", "4o", 0.257, 0.2504, 0.7473], ["O", "2m", 0.0419, 0, 0.7507], ["O", "2m", 0.4818, 0, 0.7629], ["O", "2n", 0.0305, 0.5, 0.7357], ["O", "2n", 0.4777, 0.5, 0.7313], ["O", "4o", 0.2504, 0.2789, 0.5126], ["O", "4o", 0.2671, 0.2333, 0.9795]], "relaxed_in": "r²SCAN", "starting_structure": "a calculated one from the Materials Project"}, "values": {"has_imaginary_modes": false, "highest_frequency_cm-1": 758, "optical_frequencies_at_gamma_cm-1": [166, 181, 186, 205, 228, 246, 257, 279, 282, 285, 287, 291, 294, 298, 300, 300, 307, 313, 315, 315, 329, 331, 331, 338, 346, 346, 361, 375, 376, 387, 390, 390, 391, 396, 409, 424, 428, 428, 438, 439, 448, 462, 468, 473, 475, 476, 478, 481, 485, 494, 504, 512, 515, 521, 530, 531, 548, 552, 568, 569, 583, 591, 593, 594, 615, 616, 620, 628, 634, 635, 646, 651, 651, 652, 652, 664, 677, 716, 727, 745, 753], "frequencies_at_zone_boundary_cm-1": {"q = (0, 0, 1/2)": [106, 110, 113, 123, 173, 180, 203, 223, 233, 234, 234, 270, 276, 279, 280, 285, 292, 298, 313, 317, 318, 322, 324, 326, 332, 336, 336, 348, 368, 371, 372, 376, 386, 396, 397, 399, 400, 413, 420, 424, 438, 448, 449, 454, 461, 461, 470, 478, 479, 481, 487, 487, 490, 490, 508, 510, 520, 522, 536, 557, 560, 566, 568, 577, 579, 585, 588, 597, 611, 624, 627, 638, 639, 646, 647, 657, 657, 661, 663, 669, 717, 729, 745, 754], "q = (1/2, 0, 0)": [111, 123, 140, 161, 171, 210, 215, 218, 242, 253, 258, 260, 266, 271, 277, 283, 304, 309, 310, 314, 320, 320, 334, 342, 345, 351, 362, 368, 370, 371, 380, 385, 385, 386, 386, 408, 410, 410, 426, 430, 440, 441, 446, 446, 448, 455, 457, 471, 475, 476, 481, 488, 492, 493, 496, 503, 515, 530, 542, 553, 557, 559, 575, 577, 579, 579, 581, 586, 628, 630, 631, 633, 633, 640, 640, 643, 655, 661, 678, 698, 714, 729, 751, 754], "q = (0, 1/2, 0)": [119, 121, 163, 175, 186, 203, 219, 228, 232, 250, 261, 263, 270, 274, 278, 290, 293, 298, 306, 308, 309, 325, 332, 343, 345, 346, 358, 361, 376, 376, 382, 384, 391, 395, 415, 415, 419, 422, 425, 432, 433, 439, 444, 445, 445, 458, 463, 476, 478, 481, 486, 492, 500, 502, 510, 513, 518, 529, 535, 540, 560, 563, 564, 565, 578, 578, 587, 595, 610, 613, 630, 633, 634, 638, 643, 645, 656, 664, 682, 692, 713, 732, 749, 753], "q = (0, 1/2, 1/2)": [126, 135, 138, 142, 192, 197, 199, 209, 210, 226, 247, 270, 284, 292, 292, 297, 304, 311, 319, 328, 328, 340, 345, 349, 352, 354, 355, 358, 367, 370, 377, 395, 396, 396, 396, 403, 405, 414, 424, 429, 432, 432, 440, 442, 451, 458, 460, 471, 478, 482, 488, 491, 491, 497, 504, 515, 521, 531, 544, 550, 551, 555, 558, 561, 569, 586, 596, 599, 623, 625, 628, 635, 637, 641, 643, 644, 655, 659, 675, 679, 717, 732, 749, 753], "q = (1/2, 0, 1/2)": [131, 133, 138, 139, 140, 195, 199, 201, 211, 238, 258, 263, 271, 285, 293, 298, 311, 324, 327, 329, 334, 338, 344, 347, 347, 349, 351, 355, 362, 364, 373, 376, 377, 381, 393, 403, 410, 421, 422, 426, 434, 439, 444, 451, 457, 462, 463, 464, 475, 476, 480, 488, 492, 493, 496, 500, 524, 529, 542, 547, 550, 561, 571, 574, 574, 580, 582, 592, 623, 630, 633, 633, 636, 641, 641, 642, 653, 655, 682, 692, 714, 731, 750, 756], "q = (1/2, 1/2, 1/2)": [142, 185, 190, 190, 206, 207, 210, 214, 242, 256, 267, 269, 276, 276, 278, 284, 308, 313, 314, 320, 329, 330, 339, 359, 362, 364, 376, 378, 378, 378, 382, 387, 388, 389, 397, 398, 407, 413, 414, 415, 416, 417, 421, 441, 451, 455, 469, 472, 473, 479, 489, 492, 494, 500, 515, 516, 521, 523, 535, 540, 549, 549, 575, 576, 578, 580, 599, 609, 614, 619, 627, 631, 631, 631, 652, 659, 663, 665, 674, 689, 708, 713, 753, 758], "q = (1/2, 1/2, 0)": [150, 182, 183, 185, 192, 197, 199, 205, 246, 270, 272, 280, 298, 303, 306, 306, 308, 312, 314, 315, 318, 324, 336, 336, 338, 338, 347, 352, 369, 376, 378, 392, 394, 401, 402, 403, 407, 415, 421, 422, 426, 432, 432, 442, 454, 468, 470, 470, 475, 482, 484, 487, 494, 495, 501, 511, 517, 518, 532, 539, 546, 551, 578, 585, 588, 600, 610, 613, 616, 619, 622, 628, 630, 635, 638, 639, 659, 668, 680, 680, 709, 711, 752, 757]}, "dispersion_cm-1": {"(ζ, 0, 0)": {"ζ = 0": [0, 0, 0, 166, 181, 186, 205, 227, 246, 257, 279, 282, 285, 287, 291, 294, 298, 300, 300, 307, 313, 315, 315, 329, 331, 331, 338, 345, 346, 361, 375, 377, 387, 390, 391, 391, 396, 409, 424, 428, 428, 438, 439, 448, 462, 468, 473, 475, 477, 478, 481, 485, 494, 504, 512, 515, 521, 530, 531, 548, 552, 568, 569, 583, 591, 593, 594, 615, 616, 620, 628, 634, 635, 646, 651, 651, 652, 653, 664, 677, 716, 727, 745, 753], "ζ = 1/4*": [57, 85, 134, 150, 168, 209, 212, 218, 250, 252, 258, 259, 270, 276, 288, 289, 300, 301, 310, 313, 319, 325, 331, 336, 336, 347, 352, 354, 367, 370, 375, 375, 378, 388, 390, 401, 404, 409, 417, 419, 427, 440, 444, 449, 461, 462, 470, 472, 478, 480, 484, 487, 490, 501, 504, 507, 520, 533, 538, 542, 551, 564, 573, 579, 581, 588, 589, 599, 624, 629, 629, 633, 635, 642, 644, 648, 650, 656, 669, 694, 715, 727, 748, 754], "ζ = 1/2": [111, 123, 140, 161, 171, 210, 215, 218, 242, 253, 258, 260, 266, 271, 277, 283, 304, 309, 310, 314, 320, 320, 334, 342, 345, 351, 362, 368, 370, 371, 380, 385, 385, 386, 386, 408, 410, 410, 426, 430, 440, 441, 446, 446, 448, 455, 457, 471, 475, 476, 481, 488, 492, 493, 496, 503, 515, 530, 542, 553, 557, 559, 575, 577, 579, 579, 581, 586, 628, 630, 631, 633, 633, 640, 640, 643, 655, 661, 678, 698, 714, 729, 751, 754]}, "(0, ζ, 0)": {"ζ = 0": [0, 0, 0, 166, 181, 186, 205, 227, 246, 257, 279, 282, 285, 287, 291, 294, 298, 300, 300, 307, 313, 315, 315, 329, 331, 331, 338, 345, 346, 361, 375, 377, 387, 390, 391, 391, 396, 409, 424, 428, 428, 438, 439, 448, 462, 468, 473, 475, 477, 478, 481, 485, 494, 504, 512, 515, 521, 530, 531, 548, 552, 568, 569, 583, 591, 593, 594, 615, 616, 620, 628, 634, 635, 646, 651, 651, 652, 653, 664, 677, 716, 727, 745, 753], "ζ = 1/4*": [60, 86, 137, 166, 181, 209, 217, 224, 239, 246, 261, 267, 268, 275, 281, 289, 290, 304, 308, 311, 312, 319, 326, 336, 341, 346, 353, 353, 357, 374, 383, 388, 394, 398, 399, 400, 407, 411, 412, 424, 429, 431, 442, 451, 452, 470, 471, 474, 477, 483, 483, 493, 496, 507, 509, 518, 521, 521, 534, 544, 552, 563, 565, 578, 584, 586, 595, 598, 613, 617, 628, 631, 643, 643, 644, 647, 652, 664, 678, 681, 715, 727, 747, 755], "ζ = 1/2": [119, 121, 163, 175, 186, 203, 219, 228, 232, 250, 261, 263, 270, 274, 278, 290, 293, 298, 306, 308, 309, 325, 332, 343, 345, 346, 358, 361, 376, 376, 382, 384, 391, 395, 415, 415, 419, 422, 425, 432, 433, 439, 444, 445, 445, 458, 463, 476, 478, 481, 486, 492, 500, 502, 510, 513, 518, 529, 535, 540, 560, 563, 564, 565, 578, 578, 587, 595, 610, 613, 630, 633, 634, 638, 643, 645, 656, 664, 682, 692, 713, 732, 749, 753]}, "(0, 0, ζ)": {"ζ = 0": [0, 0, 0, 166, 181, 186, 205, 227, 246, 257, 279, 282, 285, 287, 291, 294, 298, 300, 300, 307, 313, 315, 315, 329, 331, 331, 338, 345, 346, 361, 375, 377, 387, 390, 391, 391, 396, 409, 424, 428, 428, 438, 439, 448, 462, 468, 473, 475, 477, 478, 481, 485, 494, 504, 512, 515, 521, 530, 531, 548, 552, 568, 569, 583, 591, 593, 594, 615, 616, 620, 628, 634, 635, 646, 651, 651, 652, 653, 664, 677, 716, 727, 745, 753], "ζ = 1/4*": [59, 60, 89, 148, 160, 198, 212, 226, 242, 251, 258, 274, 278, 279, 283, 292, 293, 295, 306, 308, 311, 313, 320, 331, 333, 337, 343, 348, 356, 374, 376, 378, 389, 389, 391, 395, 402, 412, 414, 417, 444, 444, 448, 448, 458, 469, 472, 473, 476, 477, 484, 487, 489, 499, 504, 509, 526, 537, 539, 545, 554, 556, 576, 581, 586, 590, 591, 604, 613, 625, 626, 635, 637, 648, 649, 650, 655, 660, 665, 671, 716, 728, 745, 753], "ζ = 1/2": [106, 110, 113, 123, 173, 180, 203, 223, 233, 234, 234, 270, 276, 279, 280, 285, 292, 298, 313, 317, 318, 322, 324, 326, 332, 336, 336, 348, 368, 371, 372, 376, 386, 396, 397, 399, 400, 413, 420, 424, 438, 448, 449, 454, 461, 461, 470, 478, 479, 481, 487, 487, 490, 490, 508, 510, 520, 522, 536, 557, 560, 566, 568, 577, 579, 585, 588, 597, 611, 624, 627, 638, 639, 646, 647, 657, 657, 661, 663, 669, 717, 729, 745, 754]}}, "density_of_states": {"bin_width_cm-1": 40, "percent_of_modes": [0, 0, 1, 2, 3, 5, 5, 9, 8, 9, 9, 9, 8, 6, 7, 7, 6, 3, 3]}, "mean_frequency_cm-1": 443, "mean_frequency_by_element_cm-1": {"Mg": 352, "Al": 396, "O": 491}, "debye_temperature_of_the_mean_frequency_K": 849, "widest_gap_cm-1": 12, "branch_groups": [{"branches": 80, "range_cm-1": [0, 699], "kinetic_energy_percent": {"O": 55, "Al": 26, "Mg": 18}}, {"branches": 2, "range_cm-1": [708, 733], "kinetic_energy_percent": {"O": 90}}, {"branches": 2, "range_cm-1": [745, 758], "kinetic_energy_percent": {"O": 93}}], "zero_point_energy_meV_per_atom": 82.3, "vibrational_free_energy_meV_per_atom": {"50 K": 82, "100 K": 82, "200 K": 78, "298 K": 68, "600 K": 5, "1000 K": -132}, "vibrational_entropy_J_per_K_mol_atoms": {"50 K": 0.2, "100 K": 1.5, "200 K": 6.7, "298 K": 12.5, "600 K": 26.7, "1000 K": 38.6}, "isochoric_heat_capacity_J_per_K_mol_atoms": {"50 K": 0.6, "100 K": 3.7, "200 K": 12.0, "298 K": 17.1, "600 K": 22.5, "1000 K": 24.0}, "isochoric_specific_heat_at_298_K_J_per_g_K": 0.847, "mean_on_site_force_constant_N_per_m": {"Mg": 201, "Al": 281, "O": 250}, "rms_displacement_along_one_axis_at_298_K_Å": {"Mg": 0.067, "Al": 0.062, "O": 0.066}, "rms_displacement_along_one_axis_at_0_K_Å": {"Mg": 0.048, "Al": 0.044, "O": 0.05}, "rms_displacement_by_axis_at_298_K_Å": {"Mg": {"a": 0.066, "b": 0.069, "c": 0.067}, "Al": {"a": 0.061, "b": 0.063, "c": 0.061}, "O": {"a": 0.067, "b": 0.065, "c": 0.065}}}, "ground_state": {"method": "r²SCAN", "program": "dft", "energy_above_hull_meV_per_atom": 56, "magnetic_order": "ferromagnetic", "kind_of_order_is_decided_in_this_method": false}, "notes_on_the_results": {"notes": ["The zone's boundary is listed only where a wave doubles the cell. The softest mode there has 44% of its kinetic energy on O, 40% on Al and 16% on Mg, and moves the atoms mostly along a.", "It's calculated as a metal, without LO–TO splitting, so if the real crystal has a gap, the top of each band of modes may be too low.", "The forces are those of its calculated ferromagnetic order at 0 K.", "The remaining notes are on the crystal's structure and ground state.", "The ground state's Fermi level lies about 0.2 eV below a gap of about 5.8 eV, with 1 hole between them for every 28 atoms. A functional without exact exchange, or a high symmetry, can spread out a carrier that the real crystal traps."]}, "run_times": {"this_property": ["r²SCAN single point, 222 runs (spin-polarised): from 45 s (28 atoms, 192 k-points) to 4.5 min (56 atoms, 96 k-points) on 16 vCPUs (AMD EPYC), summing to 8.2 h.", "phonopy, phonon spectrum and thermal properties from given force constants (28 atoms): 3 s on 4 vCPUs (Intel Xeon).", "phonopy, phonon density of states from given force constants (28 atoms): 2 s on 4 vCPUs (Intel Xeon).", "phonopy, phonon dispersion from given force constants (28 atoms): 1 s on 4 vCPUs (Intel Xeon).", "Together these used 131 vCPU-hours."]}}